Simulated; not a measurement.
{"formula": "AgInGa5", "space_group": "P4/mmm", "property": "relaxed structure and formation energy", "method": {"name": "r²SCAN", "program": "dft", "known_error": "On alloys and other crystals with few anions or none in our tests, it missed measured formation enthalpies by 0.05 eV per atom and volumes by 1.5% on average. Its competing phases and elements may have used any of our builds. Put on one zero, their energies agreed within 0.13 meV per atom in nine of ten, but about one magnetic run in fifty ended in another state."}, "notes": ["A learned potential took the relaxation's first steps, and DFT finished it. No distortion of lower symmetry was looked for, except any that an order of spins or orbitals brings, so the crystal may be unstable against one.", "The hull is built from a list of measured and predicted phases of these elements, in the same method. Most of those were relaxed by a learned potential and then loosely by DFT, which in a few left the potential's cell as it was.", "In our tests the cohesive energies of 22 transition metals missed by 0.4 eV per atom on average, and a compound carries its elements' errors in proportion.", "The states at the Fermi level are averaged over about 0.1 eV.", "A label such as Ga1 counts that element's sites, in the structure's order.", "The formation energy is relative to fcc Ag, tetragonal In and α-Ga.", "Our list of phases has no other structure of this formula, so none was compared."], "structure": {"cell": {"a": 4.085, "c": 8.265}, "sites": [["Ag", "1a", 0, 0, 0], ["In", "1d", 0.5, 0.5, 0.5], ["Ga", "1c", 0.5, 0.5, 0], ["Ga", "4i", 0, 0.5, 0.245]], "relaxed_in": "r²SCAN", "before_relaxation": {"source": "a calculated one from the Alexandria database", "space_group": "P4/mmm", "cell": {"a": 4.071, "c": 8.822}, "sites": [["Ag", "1a", 0, 0, 0], ["In", "1d", 0.5, 0.5, 0.5], ["Ga", "1c", 0.5, 0.5, 0], ["Ga", "4i", 0, 0.5, 0.2432]]}}, "values": {"formation_energy_eV_per_atom": 0.114, "energy_above_hull_meV_per_atom": 131, "cohesive_energy_eV_per_atom": 2.67, "band_gap_eV": 0.0, "states_at_fermi_level_per_eV_per_atom": 0.36, "unenhanced_sommerfeld_coefficient_mJ_per_K2_per_mol_of_atoms": 0.86, "density_g_per_cm3": 6.88, "volume_Å3_per_atom": 19.7, "magnetic_order": "none", "dimensions_of_bonding": 3, "is_polar": false, "nearest_neighbours_Å": {"Ag–Ga": 2.88, "Ga–Ga": 2.88, "In–Ga": 2.94}, "neighbours": {"Ag": "12 Ga (8 at 2.88 and 4 at 2.89 Å) [cuboctahedron]", "In": "8 Ga at 2.94 Å", "Ga1": "8 Ga at 2.88 Å and 4 Ag at 2.89 Å [cuboctahedron]", "Ga2": "2 Ag at 2.88 Å, 6 Ga (2 at 2.88 and 4 at 2.89 Å) and 2 In at 2.94 Å"}, "lowest_mixture_of_other_formulas": [{"formula": "Ga", "share_of_atoms": 0.714}, {"formula": "AgIn2", "space_group": "Fm-3m", "share_of_atoms": 0.171, "formation_energy_eV_per_atom": -0.066, "structure_is_by_analogy": true}, {"formula": "Ag3In", "space_group": "Pmmn", "share_of_atoms": 0.114, "formation_energy_eV_per_atom": -0.054, "structure_is_by_analogy": true}], "energy_above_that_mixture_meV_per_atom": 131}, "notes_on_the_results": {"notes": ["The AgIn₂ in the mixture lies 19 meV per atom below a measured form, which is in space group I4/mcm (COD 1509415).", "No moments survive from a start with parallel spins."]}, "run_times": {"relaxation_and_ground_state": ["The learned potential PET-MAD, first guess at the structure, which DFT may not use (7 atoms): 10 s on 4 vCPUs (Intel Xeon).", "r²SCAN single point, 4 runs (7 atoms): from 9 s (216 k-points, light settings) to 20 s (648 k-points) on 4 vCPUs (Intel Xeon), summing to 59 s.", "r²SCAN relaxation (7 atoms, 294 k-points, 4 steps): 25 s on 4 vCPUs (Intel Xeon).", "r²SCAN relaxation (7 atoms, 648 k-points, 6 steps): 19 s on 16 vCPUs (Intel Xeon).", "r²SCAN single point with band energies (7 atoms, 300 k-points, bands at 160 k-points): 23 s on 4 vCPUs (Intel Xeon).", "Together these used 13 vCPU-minutes."]}}